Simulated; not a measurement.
{"formula": "Sc3VNi12", "space_group": "P4/mmm", "property": "orbital make-up of the electronic states", "method": {"name": "r²SCAN, with Löwdin's projections of the states", "program": "our DFT code", "known_error": "In our tests on 61 crystals, our DFT code and VASP agreed within 0.05 eV on a centre and 1 point on a share nine times in ten, but another choice of orbitals often changes a share by 10 to 60% of itself, and typically moves a centre by 0.1 eV, or by 0.3 for an early metal's d and 0.7 for a metal's p."}, "notes": ["Our DFT code projects the states on free atoms' orbitals, made orthogonal by Löwdin's method, and our own script averages over energy, so counts and shares are approximate.", "A shell's centre is the mean energy of the middle 80% of its filled states, over all its element's atoms, and its marks are the means around their 10% and 90% points. Its count includes its share of the bonds, so a formally empty shell has one too.", "Energies are from the Fermi level, and states are counted down to −12 eV, or −17 for Sc 3d and V 3d. A shell may have gaps between its marks, so its centre is a mean and needn't be a level. Weight in a distant band can pull a mark far out, and the centre too.", "Densities of states are of both spins, and are converged to about 5%, except beside narrow peaks and in dips. Those at the Fermi level are averaged over about 0.1 eV, so beside a steep edge they take in its tail.", "The rest of the states lies in shells that aren't named, such as most elements' outer s, or in no orbital, as between the atoms. Most metals' empty p shells aren't projected on, so their neighbours' counts and shares take in part of that weight.", "The d shell of Sc is wide enough to take in part of the neighbours' states, so its weight in the filled states and at the Fermi level can be too high."], "caution": "The crystal's structure or ground state is in some doubt; see the notes after the results.", "structure": {"cell": {"a": 3.631, "c": 14.523}, "sites": [["Sc", "1a", 0, 0, 0], ["Sc", "2g", 0, 0, 0.2535], ["V", "1b", 0, 0, 0.5], ["Ni", "1c", 0.5, 0.5, 0], ["Ni", "1d", 0.5, 0.5, 0.5], ["Ni", "2h", 0.5, 0.5, 0.2576], ["Ni", "4i", 0, 0.5, 0.1275], ["Ni", "4i", 0, 0.5, 0.3868]], "relaxed_in": "r²SCAN", "starting_structure": "a calculated one from the Alexandria database"}, "values": {"filled_shells": {"Sc 3d": {"electrons_per_atom": 2.1, "centre_eV": -2.58, "lower_mark_eV": -4.3, "upper_mark_eV": -0.8}, "V 3d": {"electrons_per_atom": 3.9, "centre_eV": -2.8, "lower_mark_eV": -4.6, "upper_mark_eV": -0.8}, "Ni 3d": {"electrons_per_atom": 8.9, "centre_eV": -1.96, "lower_mark_eV": -3.5, "upper_mark_eV": -0.7}}, "states_at_the_fermi_level_per_eV_per_atom": 0.46, "mean_states_per_eV_per_atom_in_ranges_from_the_fermi_level": {"−1.5 to 0 eV": 1.84, "−0.3 to 0 eV": 0.67, "0 to 0.3 eV": 0.3, "0 to 1.5 eV": 0.6}, "shares_at_the_fermi_level_percent": {"Ni 3d": 82, "Sc 3d": 4, "V 3d": 4, "the rest": 10}, "states_at_the_fermi_level_per_eV_per_atom_of_its_element": {"Sc 3d": 0.11, "V 3d": 0.26, "Ni 3d": 0.51}}, "ground_state": {"method": "r²SCAN", "program": "our DFT code", "energy_above_hull_meV_per_atom": 20, "magnetic_order": "ferromagnetic", "kind_of_order_is_decided_in_this_method": false}, "notes_on_the_results": {"notes": ["Within 1.5 eV of the Fermi level the density of states, per eV and atom and averaged over about 0.1 eV, is highest (3.03) at −1.35 eV. Within 1.5 eV of the Fermi level it is lowest (0.17) at +0.30 eV.", "The remaining notes are on the crystal's structure and ground state.", "The magnetic order is undecided, since the lowest states are too close to rank with confidence. DFT often gives a metal weak moments that the real one lacks, so this one's may not be real."]}, "run_times": {"this_property": ["Our DFT code, r²SCAN single point with density of states (16 atoms, 300 k-points, 1,620-point k-mesh for the density of states, spin-polarised): 95 s on 16 vCPUs (AMD EPYC)."]}}